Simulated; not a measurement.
{"material": "amorphous Ti₀.₈Nd₀.₂O₁.₉ on GaN", "family": "amorphous insulators on GaN and silicon carbide", "design": {"channel": "GaN", "host": "Ti", "guest": "Nd", "share": 0.2, "nitrogen": 0}, "what": "one cell of amorphous Ti₀.₈Nd₀.₂O₁.₉", "formula": "Nd8Ti32O76", "method": "Quenched from the melt with the learned potential PET-MAD, which also gave the vibrations, and relaxed with its cell in r²SCAN (our DFT code). The gap with vibrations is from one snapshot, so its difference from the gap at rest is noisy. A gap is at Γ. It passes over one filled level for every 20 anions, and up to as many empty ones that are spread over fewer than ten atoms. The number of empty levels that are passed over is 1 in r²SCAN, 1 in HSE06, and in dielectric-dependent PBE0 1 at rest and 3 in the snapshot. So those four gaps may not all end on the same level. With 1 empty level passed over in each, and the same filled ones, the gaps would be 3.35, 4.54, 5.11 and 4.63 eV. Our DFT code is version 0.2.0, and VASP is version 6.6.1, in our patched build r10. PET-MAD gives forces in two ways, as the gradient of its energy and by a quicker direct prediction, which needn't agree with it. This cell was quenched with the gradient, and the glasses in the method's own check against measurements with the direct forces. The optical permittivity is from r²SCAN in VASP.", "check_against_measurements": {"summary": "Barriers for holes were compared with 18 photoemission values from three groups, mostly of simple oxides on GaN. A change of insulator within one group's values was 0.63 eV off, against 1.03 eV for predicting no change, but among the metal oxides alone it was hardly better than predicting no change. Barriers for electrons failed the same check (1.6 eV off, no better than no change), and oxynitrides, the interface's own dipole and the other properties are unchecked.", "properties": {"barrier for holes": {"bar": "missed, with an error in a change of 0.63 eV, where 0.5 was allowed and predicting no change gives 1.03", "least_change_taken_as_resolved": "0.65 eV"}}, "failed": {"barrier for electrons": "an error in a change of 1.63 eV, against a bar of 0.50 and 1.60 for predicting no change"}}, "known_limit": "Against 12 measured cases on GaN and SiC, ten of this method's conduction edges were within about 0.8 eV, as often high as low. MgO's was about 3 eV too low, and that of an oxide of Al and Ti 1.5 eV too high. So a change in the barrier for electrons between insulators was no better than predicting none. Where our DFT code holds a lanthanide's 4f shell in the core, it uses pslibrary's PAW files with an added f projector. That projector was set by agreement with VASP, so a repeat in VASP isn't wholly independent.", "caveats": ["The learned potential treated Nd as La. DFT has Nd with its 4f shell in the core, so the edges leave out any 4f levels.", "By our own rule, a cell is partly crystallised if its cations' strongest Bragg peak is over half a perfect crystal's. Glassy ones have 0.15 to 0.4 of it, and some lie between.", "The hybrid's gaps of these glasses can miss those of real films by about 2 eV either way. Silica's is 9.9 eV against a measured 8.9 (Afanas'ev and Stesmans, 2000), and MgO's barriers on GaN are 2.3 eV for holes and 0.1 for electrons, against a measured 1.2 and 2.8 (Supardan and colleagues, 2019)."], "quench_ps": 14.7, "partly_crystallised": false, "density_g_cm3": 4.098, "optical_permittivity_zz": 4.356, "gap_ev": {"r2scan": 3.348, "hse06": 4.536, "dielectric_dependent_pbe0": 5.108, "dielectric_dependent_pbe0_with_vibrations": 4.78}, "cations": {"Nd": {"anions_around": 7.625, "median_bond_angstrom": 2.481}, "Ti": {"anions_around": 5.312, "median_bond_angstrom": 1.908}}, "largest_force_left_ev_angstrom": 0.046, "structure_from_learned_potential": {"lattice_angstrom": [[11.687, 0.0, 0.0], [0.0, 11.687, 0.0], [0.0, 0.0, 11.687]], "sites_fractional": [["O", 0.9671, 0.3595, 0.1485], ["O", 0.0108, 0.5832, 0.0013], ["O", 0.2716, 0.1698, 0.3997], ["O", 0.1881, 0.6818, 0.9053], ["Ti", 0.5532, 0.5724, 0.7649], ["Ti", 0.0384, 0.6889, 0.5531], ["Nd", 0.8074, 0.6815, 0.6926], ["Ti", 0.1404, 0.8941, 0.9961], ["O", 0.5945, 0.6565, 0.3008], ["O", 0.9106, 0.5181, 0.8161], ["O", 0.2344, 0.9104, 0.8649], ["Ti", 0.3251, 0.8964, 0.5491], ["O", 0.5327, 0.1125, 0.0595], ["O", 0.9476, 0.2653, 0.4049], ["Nd", 0.7565, 0.1659, 0.4429], ["Ti", 0.1177, 0.2383, 0.3805], ["Nd", 0.543, 0.0784, 0.6654], ["O", 0.8606, 0.9854, 0.4174], ["O", 0.6199, 0.2544, 0.5676], ["Ti", 0.8844, 0.0485, 0.7111], ["O", 0.2661, 0.7607, 0.6133], ["Ti", 0.8386, 0.306, 0.0737], ["O", 0.3166, 0.0196, 0.662], ["Ti", 0.3061, 0.6107, 0.56], ["O", 0.1653, 0.7933, 0.1127], ["O", 0.9288, 0.5899, 0.5401], ["Ti", 0.1416, 0.4203, 0.6243], ["O", 0.1209, 0.3761, 0.4675], ["O", 0.5166, 0.3499, 0.9561], ["O", 0.1648, 0.2936, 0.249], ["O", 0.7046, 0.2848, 0.1487], ["O", 0.2925, 0.4158, 0.9149], ["O", 0.6567, 0.5628, 0.6432], ["Ti", 0.4236, 0.2154, 0.4065], ["O", 0.538, 0.8959, 0.1813], ["O", 0.9266, 0.2013, 0.7835], ["O", 0.6064, 0.1963, 0.8362], ["O", 0.7535, 0.0787, 0.6413], ["O", 0.9783, 0.383, 0.6324], ["Ti", 0.8184, 0.8384, 0.4056], ["Ti", 0.5212, 0.9695, 0.3456], ["Ti", 0.4616, 0.1959, 0.943], ["O", 0.6388, 0.8656, 0.3752], ["Ti", 0.6423, 0.3429, 0.8483], ["O", 0.6473, 0.6968, 0.0818], ["O", 0.2054, 0.3102, 0.7153], ["O", 0.4452, 0.1073, 0.2663], ["O", 0.0181, 0.7143, 0.7112], ["Ti", 0.0342, 0.9769, 0.4622], ["O", 0.8089, 0.7044, 0.9075], ["Ti", 0.3742, 0.3308, 0.6809], ["Ti", 0.061, 0.6188, 0.836], ["Ti", 0.0124, 0.1425, 0.9365], ["O", 0.3133, 0.2085, 0.009], ["O", 0.1513, 0.5832, 0.5246], ["O", 0.7228, 0.8992, 0.9656], ["O", 0.9824, 0.8101, 0.4587], ["O", 0.3717, 0.2153, 0.8002], ["Ti", 0.5982, 0.169, 0.2058], ["Nd", 0.6118, 0.4549, 0.2669], ["O", 0.0746, 0.0819, 0.3494], ["Ti", 0.4006, 0.486, 0.0043], ["O", 0.6065, 0.7235, 0.7918], ["Ti", 0.2171, 0.2822, 0.8882], ["O", 0.1772, 0.9314, 0.4927], ["O", 0.4542, 0.5898, 0.9005], ["O", 0.0722, 0.2958, 0.9395], ["O", 0.1336, 0.52, 0.7495], ["Ti", 0.2897, 0.0494, 0.8085], ["O", 0.3958, 0.3545, 0.3598], ["O", 0.7517, 0.7607, 0.5238], ["O", 0.3225, 0.9593, 0.0819], ["Ti", 0.8929, 0.3537, 0.7643], ["Ti", 0.9574, 0.5065, 0.1778], ["O", 0.4073, 0.2327, 0.5749], ["O", 0.9141, 0.497, 0.326], ["Nd", 0.2777, 0.4827, 0.2798], ["O", 0.5379, 0.0695, 0.4655], ["O", 0.4526, 0.4538, 0.1515], ["O", 0.6723, 0.5199, 0.8773], ["O", 0.101, 0.5723, 0.2052], ["Ti", 0.6466, 0.4045, 0.5705], ["Nd", 0.5583, 0.7035, 0.4944], ["Ti", 0.8135, 0.5468, 0.9444], ["Nd", 0.3728, 0.7681, 0.8041], ["Ti", 0.6424, 0.7677, 0.9464], ["Ti", 0.8651, 0.8757, 0.8978], ["O", 0.9923, 0.0414, 0.6012], ["O", 0.6789, 0.0656, 0.2707], ["O", 0.0072, 0.8284, 0.95], ["O", 0.3087, 0.4505, 0.597], ["Ti", 0.1512, 0.6455, 0.0671], ["O", 0.2881, 0.5718, 0.0868], ["O", 0.4032, 0.8867, 0.4077], ["Ti", 0.4673, 0.9552, 0.0479], ["O", 0.8009, 0.3551, 0.9241], ["O", 0.8975, 0.17, 0.0411], ["O", 0.81, 0.5057, 0.0977], ["O", 0.7499, 0.3612, 0.7152], ["O", 0.4354, 0.6235, 0.6658], ["Nd", 0.244, 0.1075, 0.1897], ["O", 0.4672, 0.8682, 0.6285], ["O", 0.0973, 0.0391, 0.0412], ["O", 0.8042, 0.7808, 0.2597], ["O", 0.7819, 0.3859, 0.484], ["Ti", 0.6505, 0.7743, 0.2227], ["O", 0.5888, 0.2613, 0.3335], ["O", 0.8404, 0.8833, 0.7445], ["Ti", 0.9328, 0.4114, 0.4586], ["O", 0.1581, 0.1269, 0.8422], ["O", 0.3658, 0.6224, 0.425], ["O", 0.4922, 0.8265, 0.9603], ["O", 0.5723, 0.4817, 0.4606], ["O", 0.5234, 0.4017, 0.729], ["O", 0.9254, 0.0203, 0.875], ["O", 0.4362, 0.0318, 0.8812]]}, "structure_after_r2scan": {"lattice_angstrom": [[11.443, -0.305, -0.014], [-0.305, 11.947, 0.187], [-0.014, 0.187, 11.575]], "sites_fractional": [["O", 0.9619, 0.3591, 0.1424], ["O", 0.0065, 0.583, 0.0027], ["O", 0.2832, 0.1718, 0.4059], ["O", 0.1919, 0.6787, 0.9063], ["Ti", 0.5544, 0.5718, 0.7569], ["Ti", 0.0468, 0.702, 0.5499], ["Nd", 0.8115, 0.6924, 0.6909], ["Ti", 0.1573, 0.894, 0.0115], ["O", 0.5884, 0.6453, 0.2814], ["O", 0.9074, 0.5274, 0.813], ["O", 0.242, 0.9024, 0.8694], ["Ti", 0.3163, 0.904, 0.5586], ["O", 0.5324, 0.1095, 0.0604], ["O", 0.9544, 0.2486, 0.3963], ["Nd", 0.7512, 0.158, 0.4475], ["Ti", 0.1364, 0.2333, 0.384], ["Nd", 0.5328, 0.0837, 0.6751], ["O", 0.8541, 0.9879, 0.4172], ["O", 0.5937, 0.2615, 0.5477], ["Ti", 0.8807, 0.0603, 0.7062], ["O", 0.2625, 0.7546, 0.6062], ["Ti", 0.8451, 0.2844, 0.0645], ["O", 0.3045, 0.0363, 0.6602], ["Ti", 0.304, 0.6125, 0.5523], ["O", 0.1697, 0.7796, 0.1173], ["O", 0.9236, 0.6186, 0.5421], ["Ti", 0.1403, 0.4264, 0.6262], ["O", 0.1259, 0.3693, 0.4668], ["O", 0.5137, 0.3503, 0.9598], ["O", 0.1821, 0.2921, 0.249], ["O", 0.7056, 0.284, 0.1363], ["O", 0.2802, 0.408, 0.9322], ["O", 0.6622, 0.5603, 0.6372], ["Ti", 0.4465, 0.2296, 0.4206], ["O", 0.5337, 0.896, 0.1727], ["O", 0.9113, 0.2134, 0.7547], ["O", 0.5981, 0.2051, 0.8347], ["O", 0.7406, 0.0807, 0.6427], ["O", 0.9762, 0.3997, 0.625], ["Ti", 0.8165, 0.8416, 0.4013], ["Ti", 0.5215, 0.97, 0.3541], ["Ti", 0.4573, 0.1968, 0.9473], ["O", 0.6182, 0.8505, 0.3707], ["Ti", 0.6389, 0.3492, 0.8514], ["O", 0.6401, 0.7034, 0.071], ["O", 0.1934, 0.3163, 0.7265], ["O", 0.4512, 0.1094, 0.2746], ["O", 0.026, 0.7206, 0.7123], ["Ti", 0.0276, 0.9828, 0.4626], ["O", 0.8148, 0.7121, 0.9048], ["Ti", 0.3667, 0.3324, 0.6857], ["Ti", 0.0611, 0.6176, 0.8308], ["Ti", 0.0183, 0.1172, 0.9696], ["O", 0.3119, 0.2041, 0.022], ["O", 0.1438, 0.5802, 0.5231], ["O", 0.7279, 0.9033, 0.9528], ["O", 0.9779, 0.8196, 0.4486], ["O", 0.3582, 0.2191, 0.8099], ["Ti", 0.6005, 0.1658, 0.2055], ["Nd", 0.6333, 0.4541, 0.2437], ["O", 0.0881, 0.0778, 0.3468], ["Ti", 0.4, 0.4838, 0.0043], ["O", 0.6132, 0.7206, 0.7846], ["Ti", 0.2113, 0.2729, 0.8965], ["O", 0.16, 0.9282, 0.5211], ["O", 0.4492, 0.5852, 0.8896], ["O", 0.0633, 0.2705, 0.956], ["O", 0.1382, 0.5245, 0.7498], ["Ti", 0.283, 0.0453, 0.8096], ["O", 0.411, 0.3612, 0.3755], ["O", 0.7463, 0.7673, 0.5231], ["O", 0.3174, 0.9591, 0.0855], ["Ti", 0.8872, 0.3568, 0.7618], ["Ti", 0.9543, 0.501, 0.1774], ["O", 0.3935, 0.2332, 0.586], ["O", 0.9095, 0.4807, 0.3272], ["Nd", 0.2901, 0.4779, 0.2752], ["O", 0.5526, 0.0601, 0.4748], ["O", 0.4565, 0.448, 0.1521], ["O", 0.6752, 0.5205, 0.8782], ["O", 0.1068, 0.5575, 0.2055], ["Ti", 0.6597, 0.4002, 0.5613], ["Nd", 0.5714, 0.6692, 0.4774], ["Ti", 0.8172, 0.5608, 0.947], ["Nd", 0.3682, 0.7572, 0.7997], ["Ti", 0.6388, 0.7758, 0.9359], ["Ti", 0.8744, 0.8805, 0.8914], ["O", 0.9848, 0.0636, 0.5902], ["O", 0.6775, 0.0637, 0.2757], ["O", 0.0158, 0.8454, 0.9551], ["O", 0.3091, 0.455, 0.5986], ["Ti", 0.1565, 0.6385, 0.0668], ["O", 0.2984, 0.5726, 0.0875], ["O", 0.384, 0.906, 0.4138], ["Ti", 0.4648, 0.9544, 0.0415], ["O", 0.8037, 0.3487, 0.9198], ["O", 0.8878, 0.1453, 0.0591], ["O", 0.8028, 0.5204, 0.1051], ["O", 0.7405, 0.3657, 0.7124], ["O", 0.442, 0.63, 0.6522], ["Nd", 0.2558, 0.1069, 0.2039], ["O", 0.4466, 0.8888, 0.6578], ["O", 0.1018, 0.029, 0.0721], ["O", 0.7953, 0.7913, 0.2531], ["O", 0.7935, 0.3544, 0.4923], ["Ti", 0.64, 0.7748, 0.2151], ["O", 0.601, 0.264, 0.3271], ["O", 0.8547, 0.8899, 0.7366], ["Ti", 0.9468, 0.3851, 0.4505], ["O", 0.1524, 0.1143, 0.8589], ["O", 0.3661, 0.617, 0.4147], ["O", 0.4886, 0.8344, 0.9456], ["O", 0.615, 0.4847, 0.439], ["O", 0.5162, 0.4061, 0.7312], ["O", 0.9221, 0.0336, 0.8719], ["O", 0.4348, 0.0417, 0.8796]]}, "run_times": ["r²SCAN and HSE06 on the channel's crystal in our DFT code (4 atoms): 11 s on 16 vCPUs (Intel Xeon).", "melt and quench of the insulator on the channel with PET-MAD, 10 runs (293 atoms): 988 to 1,853 s each on 16 vCPUs (AMD EPYC, Intel Xeon).", "r²SCAN relaxation of the stack in our DFT code, 10 runs (383 atoms): 652 to 1,441 s each on 16 vCPUs (AMD EPYC, Intel Xeon).", "melt, quench and vibrations of the glass with PET-MAD, on its energy's gradient, 6 runs (116 atoms): 3,270 to 3,485 s each on 4 vCPUs (AMD EPYC).", "r²SCAN relaxation of the glass in our DFT code, 6 runs (116 atoms): 175 to 533 s each on 16 vCPUs (AMD EPYC).", "levels of the glass in our DFT code, once with HSE06 and twice with dielectric-dependent PBE0, 6 runs (116 atoms): 353 to 684 s each on 16 vCPUs (AMD EPYC, Intel Xeon)."]}